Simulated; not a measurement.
{"step": "SiCl3N(CH3)2* → N(CH3)2* + SiCl3*", "face": "C49-TiSi₂(021)", "about": "Part of a network of reactions for the thermal atomic layer deposition of TiSi2 on itself. The slab was cut from the crystal at rev-vdW-DF2's lattice (a = 3.537, b = 13.585, c = 3.572 Å), and is 8.6 Å thick, with its lowest 56% of atoms held and Si outermost. In rev-vdW-DF2 it had the lowest surface energy, by only 0.1%, of 34 endings of 9 low-index faces that aren't polar, each in its smallest cell, at chemical potentials midway between those of the film's equilibria with its two neighbouring solids. In rev-vdW-DF2's tests of this slab with Cl, CO and an adatom, a finer k-mesh than the energies' moved an energy of adsorption by up to 0.010 eV (0.7%), a wider cell (where the site was the same) by 0.01 eV (0.8%), and more held layers by 0.04 eV (3.3%), where the percentages are of those energies' mean size. By rev-vdW-DF2's static energies this ending would take up more Si even at the film's Si-poor limit, so a lone fragment here binds to a face that would probably be partly covered. The solid TiSi2 of a cycle's reactions is the usual form, against which this one's static energy is -0.015 eV an atom in rev-vdW-DF2. The film is taken to be this form of the crystal, though it may grow in another, or be amorphous.", "method": "Plane-wave PAW DFT in our DFT code. rev-vdW-DF2 made the structures and vibrations, from starts that learned potentials proposed, and r²SCAN+rVV10, optB88-vdW and RPBE are single points on those structures. optB88-vdW is close kin to rev-vdW-DF2, so their agreement shows little, and RPBE has no dispersion, so it binds large fragments too weakly. A star marks what is adsorbed. Each fragment is alone in its cell on a clean face, where a film that grows is crowded and rough. Energies are electronic, with no zero-point energy unless they say so. The slab is Ti30Si60, with its lowest 50 atoms held, in a cell of 1.36 nm² by 27.5 Å, with a dipole correction. Its k-mesh is 2×2 shifted for structures and 3×3 for energies, which are extrapolated from a Gaussian smearing of 0.2 eV. Each energy had a search for lower electronic states. rev-vdW-DF2's also tested for a magnet, and the other methods have spin only where it found one. Wavenumbers are with the slab held still, so by the reduced mass the stretch of a bond to one of its atoms is too low, by up to about half where that atom is much the lighter. Reactants and products are each at their lowest found, and apart, from runs that aren't among those timed here. For a metal complex that any cycle doses, a whole silane, H2, O2, O3 and N2O, that is only among the forms in which it lands from the gas. Free molecules and solids were relaxed in rev-vdW-DF2 too, in cells and meshes of their own, and each method has one cutoff for them and the slab. Atoms count as bonded within 1.22 times the sum of their covalent radii plus 0.1 Å, and hollows of different stacking aren't told apart.", "search": "The learned potential PET-MAD began 36 scans and 80 guesses with the bonds half made, and refined the lowest. Another learned potential climbed from 32 copies of the lowest tops. DFT tried 2 of the lowest paths, and a lower one may exist. Moves between sites and conformers are taken to be faster than the step. One calculator jumped between all these structures, which is the likely cause of any warning on its trajectory's energy.", "known_errors": ["Against 15 barriers of small molecules on Ru, Rh, Ir and NiAl, derived from measurements (three are those of functionals that match molecular beams, one of them RPBE), the mean absolute error was 0.41 eV (46% of the mean size) in rev-vdW-DF2, 0.50 (55%) in r²SCAN+rVV10, 0.35 (39%) in optB88-vdW and 0.16 (18%) in RPBE. On average rev-vdW-DF2 put the 7 from the gas 0.56 eV (77%) too low, the 5 splittings on the surface 0.29 eV (31%) too low and the 3 recombinations 0.28 eV (22%) too high. In rev-vdW-DF2, 29 differences between them of over 0.2 eV (0.87 on average) were 58% off, and 86% had the right sign. So rev-vdW-DF2 missed our pass mark (0.2 eV and 25%, with differences under 50% off and 85% right in sign). RPBE met it. Trends between faces are barely tested. No measured case had a halogen, a precursor or a large ligand, or was on Mo or a silicide.", "A random 162 steps were searched again on PET-MAD alone, about three times as hard and from another seed. In rev-vdW-DF2 its top was over 0.1 eV lower (about 14% of a typical barrier) in 24, and that much higher in 11. Only 10 of the lower ones were converged saddles that lead to the products, and those were at most 0.5 eV lower.", "As a test of the program alone, VASP made r²SCAN+rVV10 single points on the same structures for 1099 steps of smaller fragments without spin. Its barriers differed from our DFT code's by a mean 0.004 eV (0.6% of their mean size), and by at most 0.03."], "outcome": "On the lowest proposed path DFT couldn't converge this step's saddle, so the barrier is only an estimate, which may be too high or too low. The top is no stationary point: DFT relaxed it with its reacting coordinates held where PET-MAD's path was highest, and with springs on any other bond within the adsorbate that was about to part. Its distances from the slab were held too, as a first relaxation slid away from that point or was otherwise unsound. ", "reaction_energy_eV": {"rev-vdW-DF2": -0.79, "r²SCAN+rVV10": -0.87, "optB88-vdW": -0.72, "RPBE": -0.37, "range": "0.50 eV, 73% of their mean size (0.15 eV without RPBE)", "signs": "agree"}, "in_rev-vdW-DF2": {"apart": {"SiCl3N(CH3)2*": "no bond to the slab", "N(CH3)2*": "N to 1 Si and 1 Ti", "SiCl3*": "Si to 1 Si"}, "at_the_top": {"bonds_to_the_slab_Å": {"N5–Si(s)": [1.93]}, "own_bonds_Å": {"C1–N5": 1.48, "N5–C6": 1.47, "N5–Si10": 2.32, "Si10–Cl11": 2.05, "Si10–Cl12": 2.03, "Si10–Cl13": 2.03}, "bader_charge_e": -0.23, "bader_charges_e": {"C1": 0.27, "N5": -1.31, "C6": 0.28, "Si10": 2.49, "Cl11": -0.72, "Cl12": -0.72, "Cl13": -0.72}, "work_function_eV": {"clean": 4.95, "with_it": 4.16}, "largest_move_of_a_slab_atom_Å": 0.27, "wavenumbers_cm-1": "197i 26 33 42 55 74 92 105 146 171 183 203 207 232 251 269 337 409 484 563 608 845 998 1058 1110 1110 1193 1373 1395 1411 1418 1433 1436 2886 2890 2978 2979 3024 3024"}}, "notes": ["SiCl3N(CH3)2* is taken as it lands from the gas, with no full bond from its Si to the slab. A form with one may be much lower, and may be the one in which it lands on another face.", "In RPBE the reactant lies above the free molecule at this structure, so that method's rates here mean little."], "run_times": ["a search for a fragment's poses with the learned potential PET-MAD (103 atoms): 965 s on 16 vCPUs (AMD EPYC).", "a search for a step's saddles with the learned potential PET-MAD (103 atoms): 3,361 s on 16 vCPUs (AMD EPYC).", "rev-vdW-DF2 search for a saddle and its ends in our DFT code, with the learned potential PET-MAD choosing the steps (103 atoms): 4,731 s on 16 vCPUs (AMD EPYC).", "rev-vdW-DF2 relaxation of a slab in our DFT code (90 atoms): 52 s on 16 vCPUs (Intel Xeon).", "rev-vdW-DF2 single point on a slab in our DFT code, with a search for lower electronic states, 3 runs (90 to 103 atoms): 22 to 345 s each on 16 vCPUs (AMD EPYC).", "r²SCAN+rVV10 single point on a slab in our DFT code, with a search for lower electronic states, 2 runs (90 to 103 atoms): 124 to 148 s each on 16 vCPUs (AMD EPYC).", "optB88-vdW single point on a slab in our DFT code, with a search for lower electronic states, 2 runs (90 to 103 atoms): 63 to 68 s each on 16 vCPUs (AMD EPYC, Intel Xeon).", "RPBE single point on a slab in our DFT code, with a search for lower electronic states, 2 runs (90 to 103 atoms): 38 to 149 s each on 16 vCPUs (AMD EPYC, Intel Xeon).", "searches for saddles and their ends with a learned potential, and not DFT (103 atoms): 17 s on one shared H100.", "rev-vdW-DF2 relaxation of a held top in our DFT code, with the learned potential PET-MAD choosing the steps (103 atoms): 64 s on 16 vCPUs (AMD EPYC).", "rev-vdW-DF2 force constants of an adsorbate by finite differences in our DFT code, 3 runs (103 atoms): 466 to 719 s each on 16 vCPUs (AMD EPYC)."]}